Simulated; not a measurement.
{"formula": "Li3CeBi2", "space_group": "P-3m1", "property": "effective masses", "method": {"name": "r²SCAN without spin–orbit coupling or phonons, as the bare bands' conductivity masses, averaged over each edge's carriers at 300 K", "program": "The DFT code and BoltzTraP2 26.3.1", "known_error": "We have no test on magnets or on f bands, whose masses depend strongly on the functional."}, "notes": ["A carrier's mass is the harmonic mean over directions.", "The distance to the next band is the least at one k-point, among the states within 0.1 eV of the edge.", "The moments are held in their order, which a real crystal may have lost at 300 K. Another order, even of nearly the same energy, can halve or double a heavy mass.", "The remaining notes are on the crystal's structure and ground state.", "r²SCAN leaves the 4f electron of trivalent Ce at the Fermi level, which can make an insulator a metal. A partly filled 4f shell has several states in r²SCAN, and a calculation can end in one that is up to 0.1 eV per atom above the lowest.", "The ground state's two gaps alone don't show whether spin–orbit coupling has inverted the bands.", "In our tests on intermetallic compounds and pnictides of trivalent Ce, HSE06 narrowed the gap in over a third, and widened it in most others. So the gap in r²SCAN can be too wide as well as too narrow.", "With spin–orbit coupling a gap in r²SCAN is usually too narrow, unless the bands are inverted, so it needn't be nearer the real one than the gap without.", "r²SCAN can choose the wrong magnetic order, or give one to a crystal that really has none."], "caution": "Some of these results are doubtful; see the notes after them.", "values": {"electron_mass_mₑ": 0.53, "electron_masses_by_direction_mₑ": {"in the ab plane": 0.49, "along c": 0.62}, "electron_density_of_states_mass_mₑ": 1.0, "effective_density_of_conduction_states_at_300_K_per_cm3": 2.6e+19, "distance_to_the_next_conduction_band_of_its_spin_eV": 0.0, "hole_mass_mₑ": 0.6, "hole_masses_by_direction_mₑ": {"in the ab plane": 1.5, "along c": 0.27}, "hole_density_of_states_mass_mₑ": 1.9, "effective_density_of_valence_states_at_300_K_per_cm3": 6.7e+19, "distance_to_the_next_valence_band_of_its_spin_eV": 0.0}, "structure": {"cell": {"a": 4.716, "c": 7.541}, "sites": [["Li", "1a", 0, 0, 0], ["Li", "2d", "1/3", "2/3", 0.1429], ["Ce", "1b", 0, 0, 0.5], ["Bi", "2d", "1/3", "2/3", 0.754]], "relaxed_in": "r²SCAN", "starting_structure": "a measured one from the Crystallography Open Database"}, "ground_state": {"method": "r²SCAN", "program": "dft", "energy_above_hull_meV_per_atom": 0, "magnetic_order": "antiferromagnetic"}, "notes_on_the_results": {"notes": ["Spin–orbit coupling, which is left out, takes much of r²SCAN's gap, so the real masses may be far from these, and even several times lighter.", "The conduction band may be cerium's 4f, which r²SCAN misplaces.", "The magnetic cell is twice as large as the crystal's primitive cell. That folds the bands, so the next band can be the same one, brought from another wavevector.", "A check of the slopes at some points suggests that the interpolation makes the holes about 9% too heavy."]}, "run_times": {"this_property": ["r²SCAN single point with band energies, 7 runs (12 atoms, 160 k-points, spin-polarised): from 31 s (bands at 1 k-point) to 58 s (bands at 320 k-points) on 16 vCPUs (AMD EPYC), summing to 5.7 min.", "BoltzTraP2, band interpolation and Boltzmann transport (12 atoms, 18 bands, 824 irreducible k-points): 33 s on 4 vCPUs (Intel Xeon).", "Together these used 93 vCPU-minutes."]}}